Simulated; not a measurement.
{"formula": "Ca3Pt5Zn6", "space_group": "Pmmn", "property": "Bader charges", "method": {"name": "r²SCAN, with Bader's analysis of the density", "program": "our DFT code", "known_error": "In our tests on over 100 crystals, our DFT code's and VASP's mean charges of an element differed by 0.01 e in the median, and by about 0.3 e at most, in perchlorates, where our DFT code's match a calculation with all the electrons."}, "notes": ["Sites are numbered by element in the order of the structure's list, and are given only where an element's atoms differ by 0.05 e or more.", "A Bader charge is not an oxidation state: in a salt it's usually smaller, and in an alloy it also counts how the atoms share the space.", "Our own script averages the atoms' charges, and gives any maximum of the density on a bond between two like atoms of a non-metal or metalloid to those atoms.", "Electrons between the atoms, as in an electride, count as an atom's unless the density has a maximum there.", "The values leave out spin–orbit coupling."], "values": {"mean_charges_e": {"Ca": 1.42, "Pt": -1.22, "Zn": 0.31}, "charges_of_unlike_sites_e": {"Pt1": -1.02, "Pt2": -1.13, "Pt3": -1.41, "Zn1": 0.37, "Zn2": 0.36, "Zn3": 0.3, "Zn4": 0.26}, "mean_basin_volumes_Å3": {"Ca": 12.9, "Pt": 25.3, "Zn": 14.2}}, "structure": {"origin_choice": 2, "cell": {"a": 4.238, "b": 12.685, "c": 9.334}, "sites": [["Ca", "2a", 0.25, 0.25, 0.2422], ["Ca", "4e", 0.25, 0.5548, 0.2501], ["Pt", "2a", 0.25, 0.25, 0.7056], ["Pt", "4e", 0.25, 0.1353, 0.9609], ["Pt", "4e", 0.25, 0.59, 0.6335], ["Zn", "2b", 0.25, 0.75, 0.0676], ["Zn", "2b", 0.25, 0.75, 0.4643], ["Zn", "4e", 0.25, 0.0993, 0.52], ["Zn", "4e", 0.25, 0.5677, 0.9111]], "relaxed_in": "r²SCAN", "starting_structure": "a calculated one from the Alexandria database"}, "ground_state": {"method": "r²SCAN", "program": "our DFT code", "energy_above_hull_meV_per_atom": 27, "magnetic_order": "none"}, "run_times": {"this_property": ["Our DFT code, r²SCAN single point with Bader charges (28 atoms, 192 k-points): 72 s on 16 vCPUs (Intel Xeon)."]}}